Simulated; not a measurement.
{"series": "H beside Sn on the Ga site of amorphous InGaZnO₄ in a stack of amorphous SiO₂ on amorphous InGaZnO₄ (model 2), by its depth at interface 1, amorphous InGaZnO₄ under amorphous SiO₂", "what_changes": "its depth, and with it the local bonds and strain, which differ from site to site", "about": "These values are gathered from the members' own records, and the series may have further members that aren't given here. A pair of members is compared in the methods that have both. The methods disagree on it if two put it in opposite orders, each by more than any stated margin, and it's otherwise too close to tell if one is within that margin. Signs are counted likewise. A percentage is null where the mean size is within the margin. Agreement between methods doesn't show that they're right.", "quantities": [{"quantity": "the binding energy against the free atoms or radicals, in eV, with the Fermi level at mid-gap in amorphous InGaZnO₄", "methods_and_checks": ["Plane-wave PAW DFT, with waves that fade out about a cutoff of 510 eV and end at 561, the one k-point (¼, ¼, ¼) and 0.01 eV of Gaussian smearing. The meta-GGA r²SCAN and the screened hybrid HSE06 each relaxed all the atoms, at a fixed lattice. The learned potential PET-MAD proposed the forms. Each defect is in its lowest held charge, and a group such as OH is whole unless a note says otherwise. A layer's band edges are calculated apart, in the same functional on a k-mesh, and lined up by the potential at its inner atoms. They are the bulk material's, and lack a thin layer's confinement, though a monolayer's are those of the lone sheet. A crystal's have r²SCAN's shift from spin–orbit coupling, which nothing else has, and a glass's lie in the tails of its bands. Against 10 measured activation energies of H₂'s reaction with dangling bonds and of the H's loss, with zero-point terms, HSE06 was 0.35 eV off on average (16% of their size). That missed our marks, but beat predicting no change between like cases. The others' mean misses were: HISS 0.36 eV (17%), r²SCAN 0.39 eV (18%). At the Si and Ge of a channel, its barriers counted from H₂ in the gas were on average 0.33 eV too low (21%), and its energies to free an H atom 0.48 eV too high (18%). Some of the measured barriers count from H₂ dissolved in the oxide, which could move that first error by 0.1 eV (6%) either way. Those are all in Si, SiGe, SiC or SiO₂, and no other material's, passivant's or step's energy was checked. r²SCAN's anharmonic X–H stretches were on average 2.6% from 12 measured ones, some of them on free surfaces. That failed our check, as it did no better between like cases than predicting no change. Against 10 measured levels of dangling bonds at Si and SiC under SiO₂, HSE06 was 0.58 eV off on average (28% of the gap). That failed our check, as it did no better between like cases than predicting no change. On Si its +1/0 levels were on average 0.31 eV too low (28%), and its 0/−1 levels 0.13 eV too high (12%). On SiC those of a C adatom over a second-layer C, which may not be the measured centre, were 2.01 eV too high (62%). Against 46 measured levels of main-group defects in bulk crystals, placed in the middle of such stacks' channels, HSE06 gave a value for 43, and was 0.13 eV off on average (7% of the gap). That missed our marks, but beat predicting no change between like cases. Against 24 measured levels of transition metals placed likewise, HSE06 was 0.18 eV off on average (13% of the gap). That passed our check. Against 9 measured levels in insulators, which are less surely assigned, HSE06 gave a value for 7, and was 0.54 eV off on average (8% of the insulator's calculated gap), mostly too low. That missed our marks, but beat predicting no change between like cases. Against 36 measured valence offsets at insulators, HSE06 was 0.73 eV off on average (36% of their size), mostly too low. That missed our marks, but beat predicting no change between like cases. HSE06's isotropic hyperfine couplings were a median of 22% from 9 measured ones. That missed our marks, but beat predicting no change between like cases. For amorphous SiO₂ on amorphous InGaZnO₄ (model 2), the HSE06 barrier for holes from amorphous InGaZnO₄ into amorphous SiO₂, as a mean over its interfaces, is 0.48 eV (30%) under one laboratory's measurement."], "members": [{"member": "at a depth of 2.5 Å (Ga6, which was bonded to four O)", "note": "At mid-gap HSE06 has the charge +1 when bare, and +2 with the passivant. Bare: In HSE06 these atoms have left their sites in the clean stack, by up to 2.7 Å: in charge +1, In28. The energies and levels of such a charge include that rearrangement. Bare: In charge +1 the atoms ended in different forms in HSE06 and r²SCAN, so part of their difference is one of structure. With the passivant: In HSE06 these atoms have left their sites in the clean stack, by up to 2.8 Å: in charge +2, In28. The energies and levels of such a charge include that rearrangement. With the passivant: In HSE06's charge +2 the stack has rebonded well beyond the defect, and an atom over 5 Å away has moved by over 1 Å. Its energy and levels include that rearrangement."}, {"member": "at a depth of 3.9 Å (Ga19, which was bonded to four O)", "note": "At mid-gap HSE06 has the charge +1 when bare, and +2 with the passivant.", "HSE06": 4.07, "HISS": 4.18, "r²SCAN": 3.65}, {"member": "at a depth of 6.3 Å (Ga1, which was bonded to four O)", "note": "At mid-gap HSE06 has the charge +1 when bare, and +2 with the passivant. ", "HSE06": 4.44, "HISS": 4.61, "r²SCAN": 4.1}]}, {"quantity": "the energy that passivation takes up, in eV, with atoms exchanged with their elements and the Fermi level at mid-gap in amorphous InGaZnO₄"}]}